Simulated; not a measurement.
{"formula": "Ba2ZnS3", "space_group": "Pnma", "property": "refractive index and optical absorption", "method": {"name": "r²SCAN+rVV10 by independent particles, moved to HSE06's gap, without excitons, local fields, phonons or spin–orbit coupling", "program": "dft", "known_error": "In our tests on 54 crystals with direct gaps over 1.2 eV, it missed the refractive index measured below the gap by 3% on average, while Abbe numbers were about a quarter too high, and absorption near the edge was often only half the measured."}, "notes": ["The onsets share the error of HSE06's gap. In our tests on 150 semiconductors to which it gave 1 to 4 eV, HSE06 missed the measured gap by 0.3 eV on average, and was up to about 1 eV too narrow in ionic ones.", "The remaining notes are on the crystal's structure and ground state.", "The gap in r²SCAN+rVV10 is typically 20 to 30% too narrow, by our tests."], "values": {"refractive_index_at_long_wavelengths": 2.24, "electronic_permittivity": 5.0, "refractive_index_at_589_nm": 2.33, "refractive_index_at_589_nm_by_polarisation": {"along a": 2.32, "along b": 2.36, "along c": 2.33}, "birefringence_at_long_wavelengths": 0.026, "birefringence_at_589_nm": 0.039, "abbe_number": 17, "onset_of_direct_absorption_at_1_per_μm_eV": 3.33, "onset_above_band_gap_eV": 0.42, "onset_of_direct_absorption_at_10_per_μm_eV": 4.35, "direct_absorption_at_589_nm_per_μm": 0, "efficiency_of_an_ideal_solar_cell_0.5_μm_thick_by_direct_absorption_percent": 1.9}, "structure": {"cell": {"a": 12.023, "b": 4.188, "c": 12.596}, "sites": [["Ba", "4c", 0.0115, 0.25, 0.174], ["Ba", "4c", 0.1732, 0.25, 0.5185], ["Zn", "4c", 0.2551, 0.25, 0.8039], ["S", "4c", 0.1354, 0.25, 0.9473], ["S", "4c", 0.2761, 0.25, 0.2092], ["S", "4c", 0.4399, 0.25, 0.8601]], "relaxed_in": "r²SCAN+rVV10", "starting_structure": "a measured one from the Crystallography Open Database"}, "ground_state": {"method": "r²SCAN+rVV10", "program": "dft", "energy_above_hull_meV_per_atom": 0, "magnetic_order": "none"}, "notes_on_the_results": {"notes": ["Every transition is moved up by 0.63 eV, which makes the least direct gap 2.91 eV, as in HSE06. That is also its band gap.", "The transition across r²SCAN+rVV10's least direct gap, at Γ, is forbidden or nearly so: its Kane energy 2|p|²/m is under 0.01 eV. The first transition at that point whose mean Kane energy is 1 eV or more lies 0.42 eV higher.", "Direct absorption that is under 1 per μm, but can still matter in a thick piece, begins at the least direct gap of 2.91 eV.", "Some polarisation reaches 1 per μm at 3.32 eV, and at 3.43 eV all of them do, a spread of 0.11 eV. By axis, it is first reached at 3.33 eV along a, 3.43 eV along b and 3.32 eV along c.", "Up to 10 eV, the mean ε₂, smoothed, has a peak of 8.8 at 7.2 eV.", "Sunlight (AM1.5G) offers 2.4 mA/cm² above the band gap of 2.91 eV, of which a film 500 nm thick on a mirror, with no reflection at its front, absorbs 0.8. With only the radiative loss of a perfect absorber with that gap, a film's efficiency would be 1.9%."]}, "run_times": {"this_property": ["HSE06 single point (24 atoms, 24 k-points): 3.6 min on 32 vCPUs (Intel Xeon).", "r²SCAN+rVV10 single point with independent-particle optics, 2 runs (24 atoms, 32 k-points): 15 s (1 k-point for the optics, 83 empty bands) and 4.9 min (154 empty bands) on 16 vCPUs (AMD EPYC).", "Together these used 3.3 vCPU-hours."]}}